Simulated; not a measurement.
{"material": "amorphous C₇₆Si₁₄O₁₀ at 2.637 g/cm³", "family": "covalent amorphous films", "design": {"base": "C", "second": "O", "second_percent": 10, "third": "Si", "third_percent": 14, "fourth": null, "fourth_percent": 0, "packing": 87}, "nominal_atomic_percent": {"C": 76.0, "O": 10.0, "Si": 14.0}, "method": "One cell of this glass, which learned potentials quenched from the melt and DFT then relaxed. One cell's values scatter about the glass's. Springs hindered gas molecules from forming while it was hot, and O from bonding to C or H. The density is an input. So fast a quench leaves far more dangling bonds than a real film has, and the composition may really crystallise or unmix. VASP then calculated the cells in r²SCAN+rVV10 at one k-point, without spin. A cell counts as relaxed if no force is over 0.15 eV/Å. A learned potential proposes how the ions follow a strain or a field, and directions in which it slides are pinned. That can leave one cell's modulus a fifth too high. The moduli are Voigt's averages, an upper bound. Neighbours are counted within 0.4 Å of the sum of their covalent radii but not across four-membered rings, and their means are over the atoms other than hydrogen. The mean bond length averages each kind of bond's median, and leaves out bonds to hydrogen. The formation energy is from the elements' crystals and molecules, whose runs had their own cutoff and k-meshes, with no correction. The electrons' responses are plain r²SCAN's. The spectrum is of independent electrons on a finer mesh, with the empty bands raised by HSE06's shift. The index is at 633 nm, from ε∞ in a finite field, with that spectrum's dispersion. A defect's absorption can pull a cell's index below √ε∞.", "check_against_measurements": {"summary": "Against measurements on deposited films, at their measured densities, this method's mean error, and its root-mean-square error in a change, were: Young's modulus 15% high and 31% (9 cases, and 4 with no value); index 31% high and 76% (10 cases, and 7 with no value); dielectric constant κ 4% low and 23% (13 cases, and 1 with no value). Over amorphous materials of all sorts, they were 1% high and 2% for 50 bond lengths, and 1% high and 13% for 53 coordination numbers. The index did no better than predicting no change. No formation energy or thermal conductivity was compared.", "properties": {"Young's modulus": {"bar": "missed, with an error in a change of 31%, against a bar of 22% and 143% for predicting no change", "least_change_taken_as_resolved": "37%"}, "dielectric constant κ": {"bar": "missed, with an error in a change of 23%, against a bar of 15% and 40% for predicting no change", "least_change_taken_as_resolved": "27%"}, "mean bond length": {"bar": "missed, with an error in a change of 2.7% among films, against a bar of 2% and 22% for predicting no change", "least_change_taken_as_resolved": "4%"}, "mean coordination number": {"bar": "missed, with an error in a change of 13% (15% among films), against a bar of 10% and 69% for predicting no change", "least_change_taken_as_resolved": "17%"}}, "failed": {"refractive index": "an error in a change of 76%, against a bar of 3.5% and 18% for predicting no change"}}, "atoms_in_the_cell": {"C": 76, "O": 10, "Si": 14}, "density_g_per_cm3": 2.637, "youngs_modulus_gpa": 267.504, "mean_coordination": 3.26, "mean_bond_length_angstrom": 1.577, "formation_energy_ev_per_atom": 0.04, "pressure_gpa": 2.406, "bulk_modulus_gpa": 156.732, "shear_modulus_gpa": 110.035, "failures": [], "structure_from_the_learned_potential": {"cubic_cell_side_angstrom": 9.737, "positions_angstrom": {"C": [[6.712, 9.324, 1.237], [8.339, 0.767, 9.286], [1.079, 1.774, 4.059], [5.164, 5.442, 7.806], [7.528, 5.118, 5.285], [8.546, 8.443, 4.499], [0.684, 7.483, 1.265], [7.291, 4.581, 3.993], [8.712, 7.012, 9.258], [5.996, 6.554, 8.139], [5.731, 7.167, 9.318], [1.663, 5.852, 8.132], [2.954, 6.571, 8.367], [3.474, 4.109, 8.531], [5.404, 3.029, 7.625], [3.706, 7.753, 2.381], [7.928, 8.295, 3.159], [6.259, 1.899, 7.853], [1.655, 3.008, 1.848], [9.207, 0.065, 4.779], [0.345, 5.101, 0.385], [9.64, 9.183, 7.268], [3.963, 9.275, 0.099], [7.828, 2.34, 4.917], [5.935, 4.331, 7.59], [7.386, 4.79, 7.639], [0.189, 2.382, 7.726], [0.518, 0.613, 3.647], [2.667, 4.143, 1.299], [3.355, 6.707, 1.594], [7.578, 2.072, 7.446], [7.383, 2.312, 2.633], [7.514, 9.466, 2.494], [7.797, 4.23, 6.332], [2.009, 6.431, 4.42], [2.305, 5.561, 1.98], [8.12, 1.056, 4.434], [6.947, 0.636, 0.097], [1.86, 6.591, 5.8], [1.411, 5.687, 6.777], [3.856, 5.374, 8.201], [0.929, 6.045, 1.401], [1.944, 2.717, 3.307], [8.132, 4.538, 8.923], [1.249, 3.678, 5.353], [8.281, 3.197, 9.565], [0.671, 3.719, 7.755], [0.919, 2.324, 5.367], [7.655, 0.995, 3.116], [8.632, 2.043, 8.531], [8.335, 7.667, 5.623], [0.99, 8.363, 2.333], [0.397, 1.684, 6.486], [4.125, 2.955, 8.146], [1.695, 1.862, 0.887], [7.467, 3.179, 3.794], [1.015, 4.354, 6.552], [8.876, 8.003, 6.938], [0.732, 0.015, 2.31], [2.423, 3.837, 9.484], [2.059, 5.29, 3.556], [7.279, 6.555, 5.83], [4.418, 0.698, 9.101], [8.822, 5.553, 9.524], [7.817, 2.853, 6.214], [1.816, 4.022, 4.07], [1.037, 0.639, 1.01], [1.215, 4.631, 8.899], [7.747, 6.999, 2.367], [9.659, 7.892, 0.175], [9.703, 0.339, 6.237], [8.362, 7.171, 7.879], [7.287, 6.322, 7.394], [3.543, 1.812, 8.791], [5.828, 0.97, 8.872], [2.42, 2.298, 9.504]], "O": [[2.754, 9.18, 4.521], [4.016, 1.564, 5.163], [5.445, 9.04, 5.165], [5.436, 6.72, 3.814], [3.413, 9.156, 6.896], [4.417, 6.943, 6.066], [5.519, 5.234, 1.756], [4.321, 0.851, 2.658], [4.596, 3.383, 3.285], [5.364, 2.987, 0.768]], "Si": [[9.498, 3.628, 1.388], [2.336, 7.972, 3.536], [4.529, 3.943, 1.753], [3.751, 2.044, 3.616], [3.099, 7.54, 6.785], [3.967, 9.709, 5.462], [5.687, 7.406, 5.232], [3.88, 7.443, 9.709], [9.134, 5.643, 2.612], [7.169, 7.618, 0.638], [4.7, 9.286, 1.718], [6.444, 5.827, 2.936], [6.902, 2.443, 0.875], [0.114, 9.536, 9.25]]}}, "structure_relaxed_by_dft": {"cubic_cell_side_angstrom": 9.737, "positions_angstrom": {"C": [[6.711, 9.326, 1.244], [8.3, 0.762, 9.249], [1.107, 1.768, 4.071], [5.132, 5.458, 7.784], [7.598, 5.149, 5.284], [8.576, 8.439, 4.493], [0.719, 7.462, 1.241], [7.442, 4.628, 3.947], [8.696, 7.01, 9.265], [5.971, 6.567, 8.137], [5.713, 7.191, 9.308], [1.612, 5.88, 8.155], [2.924, 6.594, 8.364], [3.449, 4.139, 8.531], [5.38, 3.045, 7.612], [3.749, 7.736, 2.373], [7.939, 8.301, 3.144], [6.243, 1.907, 7.853], [1.656, 2.99, 1.857], [9.233, 0.06, 4.775], [0.304, 5.09, 0.413], [9.646, 9.177, 7.273], [3.925, 9.31, 0.092], [7.874, 2.356, 4.905], [5.906, 4.348, 7.59], [7.353, 4.803, 7.623], [0.193, 2.367, 7.743], [0.565, 0.601, 3.66], [2.645, 4.132, 1.305], [3.361, 6.677, 1.592], [7.561, 2.084, 7.429], [7.432, 2.343, 2.629], [7.541, 9.471, 2.483], [7.819, 4.255, 6.324], [2.017, 6.433, 4.436], [2.282, 5.544, 1.997], [8.123, 1.053, 4.438], [6.943, 0.602, 0.075], [1.831, 6.605, 5.8], [1.386, 5.693, 6.798], [3.82, 5.399, 8.179], [0.892, 6.013, 1.459], [1.962, 2.713, 3.31], [8.095, 4.547, 8.917], [1.282, 3.666, 5.378], [8.269, 3.191, 9.547], [0.667, 3.71, 7.785], [0.957, 2.317, 5.385], [7.683, 1.0, 3.119], [8.612, 2.067, 8.537], [8.337, 7.683, 5.621], [1.047, 8.366, 2.318], [0.426, 1.667, 6.505], [4.102, 2.981, 8.134], [1.694, 1.841, 0.879], [7.535, 3.201, 3.781], [1.043, 4.34, 6.578], [8.869, 8.011, 6.948], [0.782, 9.735, 2.327], [2.396, 3.857, 9.485], [2.064, 5.275, 3.567], [7.286, 6.575, 5.822], [4.395, 0.713, 9.108], [8.783, 5.557, 9.521], [7.824, 2.865, 6.196], [1.834, 4.016, 4.08], [1.027, 0.639, 1.0], [1.172, 4.64, 8.936], [7.712, 7.003, 2.354], [9.719, 7.853, 0.14], [9.733, 0.327, 6.235], [8.357, 7.164, 7.877], [7.266, 6.335, 7.385], [3.516, 1.827, 8.765], [5.826, 1.001, 8.9], [2.401, 2.31, 9.488]], "O": [[2.777, 9.158, 4.558], [4.04, 1.568, 5.16], [5.458, 9.023, 5.13], [5.381, 6.626, 3.849], [3.435, 9.194, 6.919], [4.391, 6.971, 6.085], [5.57, 5.194, 1.728], [4.319, 0.828, 2.658], [4.615, 3.383, 3.277], [5.344, 2.944, 0.778]], "Si": [[9.459, 3.586, 1.4], [2.392, 7.966, 3.54], [4.525, 3.943, 1.741], [3.776, 2.039, 3.611], [3.067, 7.584, 6.788], [3.999, 9.715, 5.472], [5.666, 7.385, 5.233], [3.855, 7.464, 9.718], [8.994, 5.55, 2.593], [7.143, 7.62, 0.628], [4.731, 9.275, 1.703], [6.43, 5.834, 2.933], [6.894, 2.458, 0.881], [0.121, 9.532, 9.252]]}}, "run_times": ["melt and quenches on learned NEPs in LAMMPS, and an anneal on PET-MAD-S 1.6, 6 runs (100 atoms): 3,284 to 6,308 s each on 4 vCPUs (AMD EPYC, Intel Xeon).", "r²SCAN+rVV10 relaxation in VASP, 4 runs (100 atoms): 385 to 1,472 s each on 16 vCPUs (AMD EPYC).", "r²SCAN response to a field in VASP (100 atoms): 1,988 s on 16 vCPUs (AMD EPYC).", "r²SCAN+rVV10 force constants in VASP (100 atoms): 603 s on 16 vCPUs (AMD EPYC).", "r²SCAN+rVV10 elastic constants in VASP, 4 runs (100 atoms): 622 to 748 s each on 16 vCPUs (AMD EPYC, Intel Xeon).", "HSE06 levels in VASP, 2 runs (100 atoms): 70 to 73 s each on 16 vCPUs (AMD EPYC).", "r²SCAN optical spectrum in VASP, 2 runs (100 atoms): 180 to 220 s each on 16 vCPUs (AMD EPYC, Intel Xeon).", "r²SCAN response to a field in VASP, with no result: 2,614 s on 16 vCPUs (Intel Xeon)."]}